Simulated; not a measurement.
{"formula": "TaRh3", "space_group": "Pm-3m", "property": "relaxed structure and ground state", "method": {"name": "optB88-vdW", "program": "VASP 6.6.1", "in_general": "The crystal is relaxed with density functional theory in VASP, a plane-wave PAW code, using optB88-vdW, a nonlocal van der Waals functional, with spin. DFT starts from a learned potential's guess (PET-MAD or PET-OMat) where that lies near the starting structure, and from the starting structure too where the guess goes far. A few collinear magnetic orders are tried wherever a moment survives, and the relaxation keeps the starting symmetry unless such an order lowers it. All this is at 0 K, for perfectly ordered crystals, without zero-point energy, spin–orbit coupling or a Hubbard U. VASP gives the energies, forces and stresses, and our own optimiser moves the atoms and the cell, with the stress corrected for the finite cutoff."}, "values": {"volume_Å3_per_atom": 14.72, "density_g_per_cm3": 13.81, "formation_energy_eV_per_atom": -0.61, "band_gap_eV": 0.0, "magnetic_order": "none"}, "structure": {"cell": {"a": 3.891}, "sites": [["Ta", "1a", 0, 0, 0], ["Rh", "3c", 0, 0.5, 0.5]], "relaxed_in": "optB88-vdW", "starting_structure": "a measured one from the Crystallography Open Database", "before_relaxation": {"space_group": "Pm-3m", "cell": {"a": 3.86}, "sites": [["Ta", "1a", 0, 0, 0], ["Rh", "3c", 0, 0.5, 0.5]]}}, "measured": ["Measured at an unlisted temperature: a = 3.860 Å (Transactions of the American Institute of Mining, Metallurgical and Petroleum Engineers 215, 976, 1959; COD 1537859). The relaxed volume is 2.4% larger."], "notes_on_the_results": {"notes": ["Relaxed TaRh₃: space group Pm-3m, 4 atoms in the primitive cell, 14.72 Å³ per atom, 13.81 g/cm³", "Neighbours: Ta has 12 Rh at 2.75 Å [cuboctahedron]. Rh has 4 Ta at 2.75 Å and 8 Rh at 2.75 Å [cuboctahedron]. The shortest Ta–Ta distance is 3.89 Å.", "Formation energy: −0.610 eV per atom, from bcc Ta (space group Im-3m) and fcc Rh (space group Fm-3m).", "Magnetism: no moments. No lower state came from starting with parallel spins.", "Band gap (optB88-vdW): none, so it is a metal. The density of states at the Fermi level, averaged over about 0.1 eV, is 0.53 per eV per atom."]}, "run_times": {"this_calculation": ["VASP, optB88-vdW single point, 3 runs (4 atoms, light settings): from 14 s (500 k-points) to 35 s (500 k-points, spin-polarised) on 16 vCPUs (AMD EPYC), summing to 77 s.", "The learned potential PET-OMat, finite-difference Hessian to precondition DFT's relaxation, 2 runs (4 atoms): 6 to 7 s each on 4 vCPUs (AMD EPYC).", "VASP, optB88-vdW relaxation, 2 runs (4 atoms, 3 steps): 49 s (500 k-points) and 78 s (2,048 k-points) on 16 vCPUs.", "VASP, optB88-vdW single point with band energies (4 atoms, 686 k-points, bands at 85 k-points): 46 s on 16 vCPUs (AMD EPYC).", "Together these used 68 vCPU-minutes."]}}